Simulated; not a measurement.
{"formula": "Cs4V2Se7", "space_group": "C2/m", "property": "electric field gradients and quadrupole couplings", "method": {"name": "r²SCAN+rVV10", "program": "dft", "known_error": "In our tests on 74 crystals, 83 quadrupole couplings of various elements lay typically 10% from the measured ones, and within 25% four times in five, though small ones can be far off."}, "notes": ["The gradients are for atoms at rest. Vzz is the tensor's principal value of largest size. A coupling is the size of eQVzz/h, for the isotope's tabulated quadrupole moment Q (Stone, IAEA, INDC(NDS)-0833, 2021). A site's number counts its element's sites in the structure's order."], "caution": "The crystal's structure or ground state is in some doubt; see the notes after the results.", "values": {"sites": {"Cs1": {"Vzz_1e21_V_per_m2": 2.28, "asymmetry": 0.39, "isotope": "133Cs", "quadrupole_coupling_size_MHz": 0.189, "highest_NQR_line_MHz": 0.04}, "Cs2": {"Vzz_1e21_V_per_m2": -6.38, "asymmetry": 0.47, "isotope": "133Cs", "quadrupole_coupling_size_MHz": 0.529, "highest_NQR_line_MHz": 0.111}, "Cs3": {"Vzz_1e21_V_per_m2": -6.09, "asymmetry": 0.68, "isotope": "133Cs", "quadrupole_coupling_size_MHz": 0.505, "highest_NQR_line_MHz": 0.103}, "V": {"Vzz_1e21_V_per_m2": 3.38, "asymmetry": 0.12, "Vzz_axis": "towards a neighbouring Se", "isotope": "51V", "quadrupole_coupling_size_MHz": 4.25, "highest_NQR_line_MHz": 0.909}, "Se1": {"Vzz_1e21_V_per_m2": 6.9, "asymmetry": 0.13}, "Se2": {"Vzz_1e21_V_per_m2": 5.43, "asymmetry": 0.68}, "Se3": {"Vzz_1e21_V_per_m2": 7.36, "asymmetry": 0.47}}}, "structure": {"cell": {"a": 13.431, "b": 7.641, "c": 9.774, "beta": 108.45}, "sites": [["Cs", "2a", 0, 0, 0], ["Cs", "2c", 0, 0, 0.5], ["Cs", "4i", 0.3446, 0, 0.2632], ["V", "4i", 0.3541, 0, 0.7924], ["Se", "2b", 0, 0.5, 0], ["Se", "4i", 0.2053, 0, 0.8523], ["Se", "8j", 0.1361, 0.2623, 0.3352]], "relaxed_in": "r²SCAN+rVV10", "starting_structure": "a calculated one, made by putting other elements into a structure from the Materials Project or the Crystallography Open Database and relaxing it with the learned potential PET-OMat"}, "ground_state": {"method": "r²SCAN+rVV10", "program": "dft", "energy_above_hull_meV_per_atom": 62, "magnetic_order": "none"}, "notes_on_the_results": {"notes": ["By Löwdin's projections, V's d orbitals hold 3.76 electrons, and dxy + dx²−y² − (dxz + dyz)/2 − dz² is +0.16, with z along the axis of Vzz. These counts move charge from anions to cations, so they compare only between sites with like neighbours, and to about 0.03 electron. A positive imbalance makes Vzz more positive, but uneven p orbitals, which aren't counted, often outweigh it.", "The remaining notes are on the crystal's structure and ground state.", "At its size, the gap in r²SCAN+rVV10 is typically 20 to 40% too narrow, by our tests, and can be under half the real one."]}, "run_times": {"this_property": ["r²SCAN+rVV10 single point with electric field gradients (13 atoms, 96 k-points): 26 s on 16 vCPUs (Intel Xeon).", "r²SCAN+rVV10 single point (13 atoms, 96 k-points): 34 s on 16 vCPUs (Intel Xeon).", "Together these used 16 vCPU-minutes."]}}